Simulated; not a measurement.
{"title": "CHF₃ breaking its C–F bond, on bare In₀.₅Ga₀.₅As(110)", "sort": "an etchant's dissociation", "process": "chemical etching, by neutral molecules or atoms in a vacuum, with no ions, light or solvent", "equation": "the surface + CHF₃(g) → CHF₂ (on 1 As) + F (on 1 Ga)", "notation": "A star marks an atom that is bound to the rest of the solid, a dot a dangling bond, and (g) one molecule or atom in the gas.", "surface": "bare In₀.₅Ga₀.₅As(110).", "molecules": ["CHF₃, trifluoromethane"], "series": [{"series": "A molecule breaks one of its bonds on a bare surface (the surface: bare In₀.₅Ga₀.₅As(110))", "what_changes": "the etchant", "here": "CHF₃"}, {"series": "A molecule breaks one of its bonds on a bare surface (the etchant: CHF₃)", "what_changes": "the surface and its site", "here": "bare In₀.₅Ga₀.₅As(110)"}], "method": {"slab": "The slab was cut from the bulk crystal, with 5 atomic layers and a bare, relaxed back. The lowest 2 are held. For this record DFT relaxed all but the 24 held atoms of the slab's 60 (Ga₁₅In₁₅As₃₀), in a periodic cell of 10.16 by 14.35 Å at 90° (1.46 nm²) that is 25 Å high. The cell's sides and the held atoms' places were set beforehand, with our DFT code, another plane-wave PAW code.", "dft": "Plane-wave PAW DFT in VASP 6.6.1, with a cutoff of 500 eV, a 2×2 mesh of k-points shifted from Γ by 0.5 and 0.5 of a step, Gaussian smearing of 0.01 eV and a dipole correction. Each gas is one molecule in a box, at the same cutoff. The PAW datasets are VASP's As_GW, As_d, C_GW_new, F_GW_new, Ga_d, H_GW and In_d, whose projectors are applied in real space on slabs. Of an element's two, the one with the d shell as valence is for its atoms in the bonds that the search named, those that leave, those bound to N, O or F before the step, and a gas's. Structures were converged on r²SCAN+rVV10's own forces, to 0.045 eV/Å unless a doubt says otherwise, by our optimiser, in which a learned potential only chooses the next point. Each energy is then a single point from a fresh start, with its total moment held at a whole number. Where a closed shell on a slab had orbitals that polarise easily, or a narrow gap, a start with opposed moments was tried too, and a triplet if that won, if the gap was narrow or, in r²SCAN+rVV10, if one atom had filled and empty levels close together. A molecule with a small gap was tried at other total moments. Other methods began from r²SCAN+rVV10's moments, and on a slab kept an open shell's total. The lowest state is given, and that search can miss a lower one. The values in HSE06-D3(BJ), rev-vdW-DF2 and RPBE are such single points on r²SCAN+rVV10's structures, and not those methods' own minima or saddles. RPBE has no dispersion term, so can put a state that dispersion binds, as it does a large adsorbed molecule, far too high. Short launches in RPBE start each run, seed its spins, and print the charges of r²SCAN+rVV10's orbitals, which they then hold still. Their energies and forces, of which VASP can warn, aren't used. HSE06's exact exchange is on VASP's coarser grid (PRECFOCK = Fast), which by an estimate puts about 1% of such cases off by 0.02 to 0.05 eV, or over 10% of a small value.", "search": "Paths were searched with the potential PET-MAD (PET-MAD-S 1.6, learned from r²SCAN without spin), with D3(BJ) added. From 12 choices of reacting atoms it relaxed 102 poses with the bonds half made, tried to climb from 16 of them to saddles, and drove the bonds from 10 other starts, and found 26 paths, repeats included. The choices were of these sorts: with only F drawn to In; with only F drawn to Ga; with F drawn to In and C to As; with F drawn to Ga and C to As; with F drawn to In and C to Ga; with F drawn to Ga and C to In. 8 of the lowest paths were then tried in DFT. The record gives one that runs downhill from the gas if there is one, and otherwise the lowest, preferring those without side reactions. Each saddle has a negative curvature in DFT, and was followed down on both sides. A lower path, or another reaction altogether, may exist. Any barrier between the gas and the path's start wasn't searched for in DFT. Beside those counts, a second search from 40 new starts, with another learned potential, offered DFT two further paths. The path that is given came from it. The lowest product was also sought by a second search, from new starts.", "zero_point_terms": "They are harmonic, from the vibrations of 9 atoms at and around the reacting bonds, with all the others held. DFT's are from central differences of 0.03 Å, which soften the turning of an X–H, so that a free H₂'s or HF's reads up to about 200i cm⁻¹. "}, "known_errors": ["This sort of step hasn't been checked against measurements. Where 17 saddles from the same search were set against experiments, mostly for small molecules on silicon and metals, r²SCAN+rVV10's energy from the gas was off by 0.38 eV on average (70% of their mean size), and too low in 16. These checks, and any counts of repeated searches, are from calculations in our DFT code, another code. The quickest 26 of 28 steps that were searched afresh in both codes had the same sort of outcome, though in one a search found only a part of the path. Their r²SCAN+rVV10 barriers and other energies differed by a mean 0.018 eV (under 2%), and by at most 0.05 eV but for two reaction energies (0.13 and 0.28 eV), whose searches probably found different products. The other 2 weren't compared.", "In a random 44 steps with a whole barrier, a harder search from another seed moved that by a mean 0.04 eV (3%), and lowered no highest saddle by over 0.05 eV, but in two it found only a barrier 0.3 or 0.5 eV (5 or 48%) higher. Of eight with a partial or stray path, it lowered one by 1.05 eV (75% of those barriers' mean). Of 11 with no barrier, it gave a saddle in one. ", "Energies are electronic ones, extrapolated to no smearing, with no zero-point, thermal or entropy terms and no spin–orbit coupling. They hold for this slab and coverage, and the slab's size wasn't varied for this case.", "The usual search tries only some starts, at nearby pairs of sites, so for a dissociation it can miss a much easier route, such as an attack from another side or by a farther atom."], "doubts": ["The alloy is modelled as ordered, with alternate cube planes of In and Ga, so that the two alternate along the face's chains."], "reacting_bonds": {"mechanism_searched": "One C–F bond parts. The halves were drawn towards open atoms of the surface, but are free to end anywhere, or to part further.", "site_and_mechanism": "with only F drawn to Ga", "bonds_to_break": ["F63–C61"], "pairs_that_the_search_drew_together": ["Ga55–F63"]}, "outcome": "One saddle was found on the path. The lowest product found with no other bond of the gas parted is another form of CHF₂ (on 1 As) + F (on 1 Ga).", "values": [{"quantity": "barrier", "definition": "The energy of the saddle less that of the path's start.", "eV": {"r²SCAN+rVV10": 1.13, "HSE06-D3(BJ)": 1.42, "rev-vdW-DF2": 1.15, "RPBE": 1.48}, "agreement": "The slab's 3 methods with dispersion span 0.29 eV, or 26% of r²SCAN+rVV10's value.", "zero_point_term_to_add_eV": {"r²SCAN+rVV10": -0.05}}, {"quantity": "saddle's energy from the gas", "definition": "The energy of the saddle less that of the reactants apart. It's negative where the saddle lies below the gas's level.", "eV": {"r²SCAN+rVV10": 0.82, "HSE06-D3(BJ)": 1.14, "rev-vdW-DF2": 0.92, "RPBE": 1.59}, "agreement": "The slab's 3 methods with dispersion agree on the sign, and span 0.32 eV, or 39% of r²SCAN+rVV10's value. RPBE, without dispersion, has the same sign as r²SCAN+rVV10.", "zero_point_term_to_add_eV": {"r²SCAN+rVV10": -0.04}}, {"quantity": "reverse barrier", "definition": "The energy of the saddle less that of the path's end.", "eV": {"r²SCAN+rVV10": 1.54, "HSE06-D3(BJ)": 1.73, "rev-vdW-DF2": 1.58, "RPBE": 1.71}, "agreement": "The slab's 3 methods with dispersion span 0.19 eV, or 12% of r²SCAN+rVV10's value.", "zero_point_term_to_add_eV": {"r²SCAN+rVV10": -0.01}}, {"quantity": "largest rise", "definition": "Each method's own largest rise from one state to a later one, between the reactants and the products, among the states that it calculated. In r²SCAN+rVV10 it's from the path's start to the saddle.", "eV": {"r²SCAN+rVV10": 1.13, "HSE06-D3(BJ)": 1.42, "rev-vdW-DF2": 1.15, "RPBE": 1.59}, "agreement": "The slab's 3 methods with dispersion span 0.29 eV, or 26% of r²SCAN+rVV10's value.", "zero_point_term_to_add_eV": {"r²SCAN+rVV10": -0.05}}, {"quantity": "adsorption energy", "definition": "The energy of the path's start less that of the reactants apart. It's negative where the gas binds, before it reacts. Only places near the reacting sites were searched.", "eV": {"r²SCAN+rVV10": -0.31, "HSE06-D3(BJ)": -0.28, "rev-vdW-DF2": -0.23, "RPBE": 0.11}, "agreement": "The slab's 3 methods with dispersion agree on the sign, and span 0.08 eV, or 26% of r²SCAN+rVV10's value. RPBE, without dispersion, has the opposite sign to r²SCAN+rVV10.", "zero_point_term_to_add_eV": {"r²SCAN+rVV10": 0.01}}, {"quantity": "reaction energy", "definition": "The energy of the path's end less that of the reactants apart. It's negative where the step releases energy. The product is the minimum in which this path ends, and may not be the lowest.", "eV": {"r²SCAN+rVV10": -0.72, "HSE06-D3(BJ)": -0.59, "rev-vdW-DF2": -0.65, "RPBE": -0.12}, "agreement": "The slab's 3 methods with dispersion agree on the sign, and span 0.13 eV, or 18% of r²SCAN+rVV10's value. RPBE, without dispersion, has the same sign as r²SCAN+rVV10.", "zero_point_term_to_add_eV": {"r²SCAN+rVV10": -0.03}}, {"quantity": "reaction energy to the lowest product found", "definition": "The energy of the same bond's splitting, to the lowest product of a separate search over sites and conformers, which a learned potential proposed and DFT relaxed. No path to that product was calculated. This case's series take this value. Its route or site: with F drawn to Ga and C to As. In it As49 is bonded to C61, Ga44, Ga55 and In52; Ga55 is bonded to F63, As58, As46 and As49; C61 is bonded to H62, F65, F64 and As49; F63 is bonded to Ga55.", "eV": {"r²SCAN+rVV10": -0.9, "HSE06-D3(BJ)": -0.79, "rev-vdW-DF2": -0.81, "RPBE": -0.29}, "agreement": "The slab's 3 methods with dispersion agree on the sign, and span 0.11 eV, or 12% of r²SCAN+rVV10's value. RPBE, without dispersion, has the same sign as r²SCAN+rVV10."}], "rate_constants": {"about": "log₁₀ of rates in s⁻¹ over one saddle at one site, by harmonic transition-state theory. Each takes its method's energies, and r²SCAN+rVV10's quantum vibrations of the atoms that the zero-point terms cover, with those under 50 cm⁻¹ raised to that. The spread is that of the methods with dispersion. It isn't the whole error, since tunnelling, other paths, anharmonic motion and the other atoms' entropy are left out. None is given where a barrier is too low for the theory, or from a molecule that the method binds by under 3kT. They haven't been checked against measurements, and aren't rates of growth or etching.", "tables": [{"of": "From the gas over the saddle. It's for a free site and an ideal gas at 1 Torr, and holds while adsorbed molecules mostly desorb again. None is given where they would mostly fill the site.", "rates": [{"celsius": 25, "log10_per_second": {"r²SCAN+rVV10": -12.6, "HSE06-D3(BJ)": -17.9, "rev-vdW-DF2": -14.3, "RPBE": -25.5}, "spread_in_decades": 5.3}, {"celsius": 250, "log10_per_second": {"r²SCAN+rVV10": -6.5, "HSE06-D3(BJ)": -9.5, "rev-vdW-DF2": -7.4, "RPBE": -13.8}, "spread_in_decades": 3.0}, {"celsius": 600, "log10_per_second": {"r²SCAN+rVV10": -3.0, "HSE06-D3(BJ)": -4.8, "rev-vdW-DF2": -3.5, "RPBE": -7.4}, "spread_in_decades": 1.8}]}, {"of": "From the path's start over the saddle. The molecule can desorb instead, so this doesn't rank gases by how readily they react.", "rates": [{"celsius": 25, "log10_per_second": {"r²SCAN+rVV10": -6.8, "HSE06-D3(BJ)": -11.6, "rev-vdW-DF2": -7.1, "RPBE": null}, "spread_in_decades": 4.8}, {"celsius": 250, "log10_per_second": {"r²SCAN+rVV10": 1.1, "HSE06-D3(BJ)": -1.6, "rev-vdW-DF2": 1.0, "RPBE": null}, "spread_in_decades": 2.7}, {"celsius": 600, "log10_per_second": {"r²SCAN+rVV10": 5.4, "HSE06-D3(BJ)": 3.7, "rev-vdW-DF2": null, "RPBE": null}}]}, {"of": "Backwards from the path's end over the saddle. ", "rates": [{"celsius": 25, "log10_per_second": {"r²SCAN+rVV10": -13.6, "HSE06-D3(BJ)": -16.8, "rev-vdW-DF2": -14.2, "RPBE": -16.5}, "spread_in_decades": 3.2}, {"celsius": 250, "log10_per_second": {"r²SCAN+rVV10": -2.4, "HSE06-D3(BJ)": -4.2, "rev-vdW-DF2": -2.7, "RPBE": -4.0}, "spread_in_decades": 1.8}, {"celsius": 600, "log10_per_second": {"r²SCAN+rVV10": 3.6, "HSE06-D3(BJ)": 2.5, "rev-vdW-DF2": 3.4, "RPBE": 2.6}, "spread_in_decades": 1.1}]}]}, "states": {"about": "All of these are r²SCAN+rVV10's, unless a key names another method. An atom's number is its place in the cell, and a bonded neighbour is any atom within about 1.3 times the sum of the covalent radii, which at a saddle can be a mere contact. Energies count from the surface before the step, with any arriving gas far away. An imaginary wavenumber is from DFT's curvature along a direction that the optimiser's model gave, so its size is roughly a lower limit. Stiff vibrations are the harmonic ones above 1300 cm⁻¹, of the atoms around the reacting bonds alone. A slab's gap and edges are those of the whole thin slab at its k-points, surface states and underside included, so they aren't the material's own. Those points omit Γ, so they can overstate even the slab's gap, and serve only to compare states. Where a molecule has no bound empty level, its LUMO is a state of its box. The dipole is the whole cell's, and is positive where its positive end is on top. Bader's charges are from VASP's smooth valence density, in basins that critic2 found, and in tests lay up to 0.23 e from those of our DFT code (about 6% of Si's, and 10% of H's). ", "in_order": [{"state": "the surface before the step", "is": "a minimum", "bonded_neighbours_Å": {"Ga55": "As58 2.42, As46 2.43, As49 2.43"}, "bader_charges_e": {"Ga55": 0.64}, "gap_eV": {"r²SCAN+rVV10": 1.64, "HSE06-D3(BJ)": 1.97}, "band_edges_from_the_vacuum_eV": {"r²SCAN+rVV10": {"highest_filled": -5.39, "lowest_empty": -3.75}, "HSE06-D3(BJ)": {"highest_filled": -5.54, "lowest_empty": -3.56}}, "dipole_e_Å": 0.0}, {"state": "the arriving gas", "is": "a molecule of CHF₃", "lengths_Å": {"F63–C61": 1.34}, "stiff_vibrations_per_cm": [1368, 1372, 3106], "bonded_neighbours_Å": {"C61": "H62 1.09, F63 1.34, F65 1.34, F64 1.34", "F63": "C61 1.34"}, "bader_charges_e": {"C61": 1.88, "F63": -0.67}, "homo_lumo_gap_eV": {"r²SCAN+rVV10": 9.81, "HSE06-D3(BJ)": 10.62}}, {"state": "the path's start", "is": "a minimum", "energy_eV": -0.31, "lengths_Å": {"F63–C61": 1.36, "Ga55–F63": 2.65}, "stiff_vibrations_per_cm": [1347, 1368, 3100], "bonded_neighbours_Å": {"Ga55": "As58 2.43, As49 2.44, As46 2.44", "C61": "H62 1.09, F64 1.33, F65 1.33, F63 1.36", "F63": "C61 1.36"}, "bader_charges_e": {"Ga55": 0.7, "C61": 1.82, "F63": -0.69, "sum over the atoms from the gas": -0.05}, "gap_eV": {"r²SCAN+rVV10": 1.65, "HSE06-D3(BJ)": 1.98}, "dipole_e_Å": -0.06}, {"state": "the saddle", "is": "a saddle", "energy_eV": 0.82, "lengths_Å": {"F63–C61": 1.95, "Ga55–F63": 1.93}, "imaginary_wavenumber_per_cm": 525, "stiff_vibrations_per_cm": [1413, 3234], "bonded_neighbours_Å": {"Ga55": "F63 1.93, As49 2.46, As58 2.46, As46 2.52", "C61": "H62 1.08, F64 1.28, F65 1.29", "F63": "Ga55 1.93"}, "bader_charges_e": {"Ga55": 0.93, "C61": 1.54, "F63": -0.7, "sum over the atoms from the gas": -0.24}, "gap_eV": {"r²SCAN+rVV10": 1.63, "HSE06-D3(BJ)": 1.99}, "dipole_e_Å": 0.03}, {"state": "the path's end", "is": "a minimum", "energy_eV": -0.72, "lengths_Å": {"F63–C61": 3.09, "Ga55–F63": 1.82}, "stiff_vibrations_per_cm": [1357, 3063], "bonded_neighbours_Å": {"Ga55": "F63 1.82, As58 2.46, As49 2.50, As46 2.51", "C61": "H62 1.10, F64 1.35, F65 1.37, As60 2.01", "F63": "Ga55 1.82"}, "bader_charges_e": {"Ga55": 1.03, "C61": 0.9, "F63": -0.76, "sum over the atoms from the gas": -1.0}, "gap_eV": {"r²SCAN+rVV10": 1.62, "HSE06-D3(BJ)": 2.0}, "dipole_e_Å": -0.28, "other_bonds_since_the_reactants": "As60–C61 formed"}]}, "structures": {"about": "Positions in Å of the reacting groups and the atoms that hold them, with the vacuum along +z. The minima and saddles are r²SCAN+rVV10's. The slab is periodic in its plane, so two bonded atoms may be printed a cell apart.", "the path's start": "As46 6.08 1.02 12.65; As49 9.50 2.62 14.79; Ga55 7.14 2.59 14.19; As58 6.14 4.66 14.99; As60 2.76 -0.15 14.95; C61 5.79 0.81 17.20; H62 5.09 0.16 16.67; F63 6.83 1.14 16.39; F64 6.31 0.22 18.28; F65 5.20 1.95 17.58", "the saddle": "As46 6.11 1.09 12.72; As49 9.55 2.68 14.83; Ga55 7.12 2.55 14.51; As58 6.16 4.75 15.00; As60 2.68 -0.28 14.86; C61 4.83 0.88 16.12; H62 5.15 0.47 15.17; F63 6.64 1.58 16.11; F64 4.92 0.22 17.21; F65 4.28 2.04 16.25", "the path's end": "As46 6.12 1.08 12.66; As49 9.47 2.73 14.86; Ga55 7.00 2.45 14.58; As58 6.13 4.71 15.04; As60 2.60 -0.36 14.56; C61 3.47 0.67 16.06; H62 4.56 0.57 16.07; F63 6.48 1.35 15.92; F64 2.94 0.29 17.24; F65 3.16 2.00 15.89"}, "run_times": ["search for the step's paths with the learned potential PET-MAD and D3(BJ) (65 atoms): 745 s on 16 vCPUs (Intel Xeon).", "starts for a second search with the learned potential PET-MAD and D3(BJ) (65 atoms): 272 s on 8 vCPUs (AMD EPYC).", "searches for saddles and their ends with a learned potential, and not DFT (65 atoms): 87 s on one shared H100.", "single points on a second search's paths with the learned potential PET-MAD and D3(BJ) (65 atoms): 38 s on 4 vCPUs (AMD EPYC).", "r²SCAN+rVV10 relaxation in VASP, with the learned potential PET-MAD choosing the steps, 7 runs (60 to 65 atoms): 668 to 1,409 s each on 32 vCPUs (AMD EPYC, Intel Xeon).", "r²SCAN+rVV10 single point in VASP, after a rough start in RPBE, 10 runs (60 to 65 atoms): 1,027 to 2,287 s each on 32 vCPUs (AMD EPYC, Intel Xeon).", "r²SCAN+rVV10 relaxation of a molecule in VASP, with the learned potential PET-MAD choosing the steps (5 atoms): 305 s on 8 vCPUs (AMD EPYC).", "r²SCAN+rVV10 single point of a molecule in VASP, after a rough start in RPBE (5 atoms): 122 s on 8 vCPUs (AMD EPYC).", "r²SCAN+rVV10 search for saddles and their ends in VASP, with the learned potential PET-MAD choosing the steps (65 atoms): 15,803 s on 32 vCPUs (AMD EPYC).", "search for the lowest product with the learned potential PET-MAD and D3(BJ) (65 atoms): 169 s on 16 vCPUs (Intel Xeon).", "first guesses at the step's saddles with the learned potential PET-MAD and D3(BJ) (65 atoms): 129 s on 16 vCPUs (Intel Xeon).", "relaxations with a learned potential, and not DFT (65 atoms): 34 s on one shared H100.", "checks of the proposed structures with the learned potential PET-MAD and D3(BJ) (65 atoms): 17 s on 8 vCPUs (Intel Xeon).", "rev-vdW-DF2 single point in VASP, after a rough start in RPBE, 5 runs (60 to 65 atoms): 874 to 1,228 s each on 32 vCPUs (AMD EPYC, Intel Xeon).", "RPBE single point in VASP, after a rough start in RPBE, 5 runs (60 to 65 atoms): 539 to 907 s each on 32 vCPUs (AMD EPYC, Intel Xeon).", "HSE06-D3(BJ) single point in VASP, after a rough start in RPBE, 5 runs (60 to 65 atoms): 8,792 to 31,546 s each on 32 vCPUs (AMD EPYC, Intel Xeon).", "rev-vdW-DF2 single point of a molecule in VASP, after a rough start in RPBE (5 atoms): 44 s on 8 vCPUs (Intel Xeon).", "RPBE single point of a molecule in VASP, after a rough start in RPBE (5 atoms): 19 s on 8 vCPUs (Intel Xeon).", "HSE06-D3(BJ) single point of a molecule in VASP, after a rough start in RPBE (5 atoms): 35 s on 8 vCPUs (Intel Xeon).", "r²SCAN+rVV10 force constants by finite differences in VASP, 4 runs (60 to 65 atoms): 3,312 to 11,522 s each on 32 vCPUs (AMD EPYC, Intel Xeon).", "r²SCAN+rVV10 force constants by finite differences in VASP (5 atoms): 660 s on 8 vCPUs (AMD EPYC)."]}